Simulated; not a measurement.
{"formula": "MnCoPt3", "space_group": "Cmcm", "property": "relaxed structure and formation energy", "method": {"name": "r²SCAN", "program": "our DFT code", "known_error": "On magnetic metals in our tests, it missed measured formation enthalpies by 0.08 eV per atom and volumes by 2% on average. Its competing phases and elements may have used any of our builds. Put on one zero, their energies agreed within 0.13 meV per atom in nine of ten, but about one magnetic run in fifty ended in another state."}, "notes": ["A learned potential took the relaxation's first steps, and DFT finished it. No distortion of lower symmetry was looked for, except any that an order of spins or orbitals brings, so the crystal may be unstable against one.", "The values with spin–orbit coupling rest on a further run, with no atom moved and the spins started along c. All the others leave it out. In our tests on six compounds, our DFT code and VASP differed by 0.01 eV per atom on average in the coupling's effect on the formation energy.", "The hull is built from a list of measured and predicted phases of these elements, in the same method. Most of those were relaxed by a learned potential and then loosely by DFT, which in a few left the potential's cell as it was.", "In our tests the cohesive energies of 22 transition metals missed by 0.4 eV per atom on average, and a compound carries its elements' errors in proportion.", "The states at the Fermi level are averaged over about 0.1 eV.", "A label such as Pt1 counts that element's sites, in the structure's order.", "The formation energy is relative to antiferromagnetic δ-Mn (lower in r²SCAN than its usual form), ferromagnetic fcc Co (lower in r²SCAN than its usual form) and fcc Pt.", "Our list of phases has no other structure of this formula, so none was compared.", "r²SCAN puts the magnetic metals Cr, Fe and Co too low in energy beside many of their compounds, so one that has been made can seem unstable, most of all where that element is among its competing phases. In our tests, the formation energies of CoSb, Co₂P, Zr₂Co, HfCo₂, FeGe, FeSi and Cr₃Si lay about 0.1 to 0.2 eV per atom above measured ones, but those of Pt's alloys with Cr or Fe (CrPt₃, FePt, FePt₃ and Fe₃Pt) lay about as far below.", "r²SCAN can give a metal moments that are too large, or that the real one lacks, and can choose the wrong order."], "values": {"formation_energy_eV_per_atom": -0.393, "energy_above_hull_meV_per_atom": 32, "cohesive_energy_eV_per_atom": 5.39, "band_gap_eV": 0.0, "states_at_fermi_level_per_eV_per_atom": 0.54, "unenhanced_sommerfeld_coefficient_mJ_per_K2_per_mol_of_atoms": 1.26, "density_g_per_cm3": 16.22, "volume_Å3_per_atom": 14.31, "magnetic_order": "antiferromagnetic", "kind_of_order_is_decided_in_this_method": true, "net_moment_μB_per_formula_unit": 0.0, "formation_energy_with_spin_orbit_eV_per_atom": -0.372, "band_gap_with_spin_orbit_eV": 0.0, "states_at_fermi_level_with_spin_orbit_per_eV_per_atom": 0.56, "dimensions_of_bonding": 3, "is_polar": false, "nearest_neighbours_Å": {"Mn–Pt": 2.66, "Co–Pt": 2.67}, "neighbours": {"Mn": "8 Pt at 2.66 to 2.70 Å and 4 Co at 2.74 Å [cuboctahedron]", "Co": "8 Pt at 2.67 to 2.70 Å and 4 Mn at 2.74 Å [cuboctahedron]", "Pt1": "2 Mn at 2.67 Å, 2 Co at 2.68 Å and 8 Pt (4 at 2.74, 2 at 2.85 and 2 at 2.86 Å) [cuboctahedron]", "Pt2": "4 Co (2 at 2.69 and 2 at 2.70 Å), 4 Mn (2 at 2.69 and 2 at 2.70 Å) and 4 Pt at 2.74 Å [cuboctahedron]", "Pt3": "2 Mn at 2.66 Å, 2 Co at 2.67 Å and 8 Pt (4 at 2.74, 2 at 2.86 and 2 at 2.87 Å) [cuboctahedron]"}, "shortest_distances_of_other_pairs_Å": {"Mn–Mn": 3.88, "Co–Co": 3.88}, "lowest_mixture_of_other_formulas": [{"formula": "MnPt3", "space_group": "Pm-3m", "share_of_atoms": 0.6, "formation_energy_eV_per_atom": -0.515, "structure_is_from": "the Materials Project"}, {"formula": "Co3Pt", "space_group": "P6_3/mmc", "share_of_atoms": 0.267, "formation_energy_eV_per_atom": -0.117, "structure_is_from": "the Materials Project"}, {"formula": "Mn3Pt5", "space_group": "Cmmm", "share_of_atoms": 0.133, "formation_energy_eV_per_atom": -0.642, "structure_is_by_analogy": true}], "energy_above_that_mixture_meV_per_atom": 32}, "structure": {"cell": {"a": 3.882, "b": 19.014, "c": 3.879}, "sites": [["Mn", "4c", 0, 0.1515, 0.25], ["Co", "4c", 0, 0.3482, 0.25], ["Pt", "4c", 0, 0.5549, 0.25], ["Pt", "4c", 0, 0.7502, 0.25], ["Pt", "4c", 0, 0.9444, 0.25]], "relaxed_in": "r²SCAN", "before_relaxation": {"source": "a calculated one from the Alexandria database", "space_group": "Cmcm", "cell": {"a": 3.877, "b": 19.142, "c": 3.868}, "sites": [["Mn", "4c", 0, 0.1513, 0.25], ["Co", "4c", 0, 0.3475, 0.25], ["Pt", "4c", 0, 0.5555, 0.25], ["Pt", "4c", 0, 0.7499, 0.25], ["Pt", "4c", 0, 0.9441, 0.25]]}}, "run_times": {"relaxation_and_ground_state": ["The learned potential PET-OMat, first guess at the structure, which DFT may not use (10 atoms): 10 s on 4 vCPUs (AMD EPYC).", "Our DFT code, r²SCAN single point, 9 runs (10 atoms, spin-polarised): from 16 s (60 k-points) to 65 s (270 k-points, light settings) on 4 vCPUs, summing to 6.1 min.", "Our DFT code, r²SCAN single point, 16 runs (spin-polarised): from 11 s to 51 s (both of those: 20 atoms, 120 k-points, light settings) on 16 vCPUs, summing to 6.5 min.", "Our DFT code, r²SCAN relaxation, 3 runs (10 atoms, spin-polarised): from 13 s (256 k-points, 5 steps) to 28 s (640 k-points, 4 steps) on 16 vCPUs (AMD EPYC), summing to 61 s.", "Our DFT code, r²SCAN single point with band energies (10 atoms, 640 k-points, bands at 270 k-points, spin-polarised): 82 s on 16 vCPUs (Intel Xeon).", "Our DFT code, r²SCAN single point with density of states (10 atoms, 160 k-points, 1,280-point k-mesh for the density of states, spin-polarised): 19 s on 16 vCPUs (AMD EPYC).", "Our DFT code, r²SCAN+SOC single point with density of states (10 atoms, 160 k-points, 1,280-point k-mesh for the density of states): 1.8 min on 16 vCPUs (AMD EPYC).", "Together these used 3.4 vCPU-hours."]}}